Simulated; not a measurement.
{"material": "amorphous SiO₂/largely crystalline HfO₂ with an oxide layer of Ba, at 3.6×10¹⁴ cations/cm²", "family": "thinner and thicker dipole layers between amorphous silica and largely crystalline hafnia", "design": {"dopant": "Ba", "codopant": null, "share": 50, "cations": 4}, "added_cations_1e14_per_cm2": {"Ba": 3.63}, "method": "Learned potentials made this structure. NEP89 quenched the two films, and PET-MAD relaxed them, and then, with every mass set to 25 u, melted the middle of the stack at 5000 K, held it at 3200 K for 4.5 ps, cooled it to 1400 K in 9 ps and then to 100 K, and relaxed it. r²SCAN at 500 eV (PAW, Γ point, dipole correction) then relaxed it for up to 12 steps, towards 0.12 eV/Å. Atoms tagged 0 stayed where the potentials put them, and those tagged 2 moved as one body. The undoped stacks' and crystalline oxides' values were calculated beforehand in the DFT code, with the same PAW files. A threshold shift is the vacuum step of a blank, which is the same stack with a layer of HfO₂, less this stack's. The blank's layer has as many cations as this one. What HSE06 adds to the blank is taken from a blank with eight. No cell was tested for whether bonds still join the silica to the hafnia.", "check_against_measurements": "At this dose the method failed its check. With La, Al and Y, mean shifts from the blank were 0.165 V off, where predicting no shift gives 0.166, though the three came out in the measured order. From the stack with no layer, which wasn't the check's zero, they were 0.05 V off. The measured values were interpolated or scaled from other doses, and the other elements and quantities are unchecked at this one. No measured shift was compared for Ba.", "limits": "There is no silicon channel, gate metal or fixed charge, and the layer was put at the interface by hand. The potentials have no explicit long-range electrostatics. PET-MAD's energies favour large dipoles more than r²SCAN's do, so it probably exaggerates differences between layers. The slab's free faces can set its gap. The melt's height is fixed by an assumed volume for each oxide, which the added thickness mostly repeats.", "note": "This is one small glass. Its step scatters from glass to glass by 0.6 to 1.2 V, depending on the layer, so only the mean of many is a prediction. A state's shares are as the DFT code divides it among the atoms, and another division would give other shares.", "zero_of_the_shifts": "The blank only adds HfO₂ to HfO₂, which should shift nothing, yet its vacuum step lies 0.21 ± 0.05 V from that of the stack with no layer, for an unknown cause. So the zero of these shifts is unsure by about that much, and those from the blank were mostly more negative than the measured ones.", "threshold_shift_of_all_cells_V": {"mean": -0.871, "standard_error": 0.087, "cells": 127, "mean_from_the_stack_with_no_layer": -0.658}, "r2SCAN": {"vacuum_step_hafnia_less_silica_eV": -0.849, "slab_gap_eV": 4.079, "highest_filled_state_shares": {"O": 0.94, "Si": 0.04, "Hf": 0.0, "Ba": 0.02}, "lowest_empty_state_shares": {"O": 0.4, "Si": 0.0, "Hf": 0.59, "Ba": 0.0}, "threshold_shift_V": -0.373, "largest_force_left_eV_per_angstrom": 0.112, "dopants": {"Ba": {"effective_coordination_number": 4.74, "oxygen_bond_angstrom": 2.657, "share_of_its_oxygens_on_Si": 0.75, "share_of_its_oxygens_on_Hf": 0.44}}, "Si_O_Si_bridges": 42, "oxygens_on_one_Si": 11, "O_O_bonds": 0}, "structure_from_the_learned_potentials": {"cell_angstrom": [10.5, 10.5, 28.0], "elements": "O O Si O Si O Si O O O O Si O Si O O Si O O O O O O Si O O O O Si O O O Si Si Si O O Si O O Si O Si O O Si Si O O Si O Si Si O Si Si O O O O O O O O O O O Si O O Si Si Hf O O Hf O Hf Hf O O O O O O Hf O Hf O O O O O Hf Hf O Hf Hf O O Hf Hf O O Hf Hf Hf O O Hf O Hf O O O O O O Hf Hf O O O Hf O Hf O O O O O O O O O O O O Hf O O O Hf Hf Ba Ba O O O Ba O Ba", "tags": "11100011000100101010111111001111011110100100110001010000101110011011010122222211221222221121222212211121121121211122221212121121112111112112112111111111", "positions_angstrom": [[10.471, 3.075, 11.424], [3.462, 5.452, 9.923], [0.572, 6.235, 10.695], [10.055, 2.446, 8.916], [4.059, 4.326, 5.966], [10.076, 6.903, 7.757], [3.72, 0.713, 12.179], [8.333, 1.8, 12.427], [9.13, 8.247, 5.879], [6.52, 6.773, 7.721], [8.006, 0.011, 5.811], [5.447, 9.821, 10.489], [5.602, 4.932, 5.9], [1.937, 6.441, 5.658], [1.194, 7.435, 9.717], [5.473, 0.71, 6.548], [6.865, 5.286, 11.877], [7.048, 4.171, 7.952], [7.18, 6.893, 11.966], [9.766, 10.467, 7.664], [8.946, 0.559, 10.177], [5.537, 8.327, 9.825], [5.037, 0.424, 9.371], [3.807, 1.485, 9.336], [4.673, 3.062, 9.258], [9.528, 6.446, 11.078], [3.003, 5.303, 5.12], [2.064, 6.485, 7.283], [7.734, 1.161, 11.064], [8.161, 4.362, 12.251], [2.102, 3.146, 9.372], [4.819, 1.728, 12.642], [3.913, 1.186, 6.392], [8.507, 7.674, 11.322], [6.389, 3.627, 9.391], [4.316, 9.715, 11.64], [1.404, 6.228, 12.041], [9.46, 9.825, 6.174], [6.415, 4.936, 10.325], [7.665, 1.368, 8.005], [1.809, 9.397, 5.915], [8.064, 7.976, 9.749], [6.841, 5.403, 6.897], [6.835, 9.361, 7.924], [9.091, 8.691, 12.36], [0.505, 3.351, 9.882], [6.793, 7.977, 8.779], [0.389, 10.054, 5.39], [3.007, 0.001, 5.683], [2.933, 9.717, 14.59], [3.948, 2.685, 5.674], [3.304, 4.236, 9.008], [1.074, 7.456, 8.118], [0.328, 6.162, 5.353], [9.141, 1.09, 8.68], [9.542, 6.713, 6.231], [4.275, 10.106, 15.448], [3.537, 4.511, 7.446], [6.758, 10.395, 11.232], [7.06, 2.431, 10.235], [0.442, 4.94, 9.688], [3.166, 1.264, 7.838], [1.465, 8.93, 7.478], [2.672, 0.275, 13.338], [5.644, 5.136, 12.871], [2.218, 7.992, 5.153], [9.784, 3.802, 16.857], [9.239, 3.175, 12.505], [8.254, 5.712, 6.118], [3.023, 1.227, 10.73], [6.946, 0.243, 7.054], [9.742, 4.394, 15.284], [9.838, 8.847, 22.443], [2.834, 2.35, 20.874], [8.083, 4.754, 22.87], [8.087, 0.94, 21.354], [9.832, 2.352, 20.871], [4.585, 0.94, 21.358], [4.515, 5.132, 17.354], [6.424, 1.284, 17.169], [2.835, 7.598, 20.858], [1.086, 9.992, 22.875], [8.082, 8.986, 19.092], [8.089, 9.996, 22.875], [9.836, 5.07, 21.055], [6.337, 8.849, 22.447], [6.335, 10.324, 21.065], [1.088, 6.185, 21.338], [2.764, 6.501, 17.209], [8.145, 3.744, 18.91], [4.583, 9.995, 22.88], [1.252, 8.948, 18.584], [9.841, 7.598, 20.855], [2.837, 3.603, 22.456], [6.336, 3.606, 22.451], [8.084, 2.31, 22.827], [2.813, 2.537, 18.711], [9.834, 3.604, 22.453], [9.838, 10.324, 21.059], [4.669, 5.269, 15.456], [4.759, 0.063, 17.346], [7.996, 5.222, 17.467], [4.588, 2.308, 22.831], [4.548, 3.662, 18.938], [6.325, 7.851, 18.716], [1.086, 0.939, 21.353], [9.831, 2.577, 18.717], [1.093, 6.448, 19.208], [1.086, 7.549, 22.813], [9.837, 7.818, 18.718], [1.086, 4.748, 22.871], [1.144, 5.191, 17.381], [4.606, 6.475, 19.181], [9.693, 9.196, 17.138], [6.336, 5.071, 21.05], [8.089, 7.556, 22.809], [6.331, 2.351, 20.87], [2.838, 5.068, 21.057], [2.834, 7.677, 18.804], [8.087, 6.189, 21.336], [4.396, 8.948, 18.506], [4.588, 4.752, 22.871], [8.025, 6.488, 19.181], [2.836, 8.846, 22.445], [1.008, 1.192, 19.172], [8.098, 10.405, 17.664], [1.082, 2.305, 22.828], [6.482, 9.252, 17.123], [0.612, 5.26, 15.332], [3.085, 8.221, 14.032], [6.338, 7.601, 20.857], [9.758, 3.335, 14.035], [2.798, 3.912, 17.155], [2.83, 0.988, 17.346], [8.085, 1.206, 19.227], [9.762, 1.19, 17.203], [4.59, 7.555, 22.809], [6.374, 6.545, 17.207], [6.316, 2.64, 18.747], [2.836, 10.323, 21.062], [9.818, 6.376, 17.374], [4.671, 1.171, 19.172], [4.587, 6.187, 21.336], [0.936, 10.495, 17.329], [3.796, 6.939, 11.781], [0.358, 7.657, 14.009], [1.002, 3.726, 18.854], [6.327, 3.985, 17.184], [8.322, 5.193, 15.348], [5.775, 7.316, 14.745], [1.587, 9.819, 15.54], [5.793, 3.172, 14.469]]}, "structure_after_r2SCAN": {"cell_angstrom": [10.5, 10.5, 28.0], "elements": "O O Si O Si O Si O O O O Si O Si O O Si O O O O O O Si O O O O Si O O O Si Si Si O O Si O O Si O Si O O Si Si O O Si O Si Si O Si Si O O O O O O O O O O O Si O O Si Si Hf O O Hf O Hf Hf O O O O O O Hf O Hf O O O O O Hf Hf O Hf Hf O O Hf Hf O O Hf Hf Hf O O Hf O Hf O O O O O O Hf Hf O O O Hf O Hf O O O O O O O O O O O O Hf O O O Hf Hf Ba Ba O O O Ba O Ba", "tags": "11100011000100101010111111001111011110100100110001010000101110011011010122222211221222221121222212211121121121211122221212121121112111112112112111111111", "positions_angstrom": [[10.489, 3.024, 11.411], [3.454, 5.433, 9.901], [0.589, 6.206, 10.673], [10.055, 2.446, 8.916], [4.059, 4.326, 5.966], [10.076, 6.903, 7.757], [3.648, 0.658, 12.141], [8.305, 1.754, 12.393], [9.13, 8.247, 5.879], [6.52, 6.773, 7.721], [8.006, 0.011, 5.811], [5.413, 9.788, 10.484], [5.602, 4.932, 5.9], [1.937, 6.441, 5.658], [1.212, 7.414, 9.712], [5.473, 0.71, 6.548], [6.89, 5.247, 11.849], [7.048, 4.171, 7.952], [7.197, 6.85, 11.931], [9.766, 10.467, 7.664], [8.923, 0.527, 10.158], [5.529, 8.304, 9.81], [5.018, 0.406, 9.375], [3.79, 1.466, 9.337], [4.667, 3.038, 9.246], [9.554, 6.46, 11.048], [3.003, 5.303, 5.12], [2.064, 6.485, 7.283], [7.7, 1.116, 11.037], [8.206, 4.331, 12.163], [2.109, 3.123, 9.368], [4.757, 1.66, 12.598], [3.913, 1.186, 6.392], [8.508, 7.659, 11.3], [6.382, 3.604, 9.378], [4.267, 9.668, 11.614], [1.412, 6.144, 12.017], [9.46, 9.825, 6.174], [6.408, 4.908, 10.308], [7.665, 1.368, 8.005], [1.809, 9.397, 5.915], [8.07, 7.98, 9.735], [6.841, 5.403, 6.897], [6.835, 9.361, 7.924], [9.063, 8.689, 12.339], [0.519, 3.331, 9.879], [6.793, 7.977, 8.779], [0.389, 10.054, 5.39], [3.007, 0.001, 5.683], [2.821, 9.642, 14.495], [3.948, 2.685, 5.674], [3.307, 4.21, 9.002], [1.074, 7.456, 8.118], [0.328, 6.162, 5.353], [9.141, 1.09, 8.68], [9.542, 6.713, 6.231], [4.169, 10.019, 15.338], [3.537, 4.511, 7.446], [6.728, 10.353, 11.229], [7.031, 2.393, 10.217], [0.439, 4.914, 9.67], [3.166, 1.264, 7.838], [1.465, 8.93, 7.478], [2.569, 0.221, 13.267], [5.68, 5.078, 12.847], [2.218, 7.992, 5.153], [9.674, 3.707, 16.773], [9.231, 3.11, 12.458], [8.254, 5.712, 6.118], [2.964, 1.181, 10.697], [6.946, 0.243, 7.054], [9.649, 4.3, 15.213], [9.704, 8.755, 22.317], [2.7, 2.257, 20.748], [7.949, 4.661, 22.744], [7.953, 0.847, 21.228], [9.698, 2.26, 20.745], [4.451, 0.847, 21.232], [4.385, 5.044, 17.25], [6.294, 1.194, 17.038], [2.7, 7.505, 20.732], [0.952, 9.899, 22.749], [7.953, 8.897, 18.966], [7.955, 9.904, 22.749], [9.702, 4.978, 20.929], [6.203, 8.756, 22.321], [6.201, 10.232, 20.939], [0.954, 6.093, 21.212], [2.634, 6.411, 17.094], [8.024, 3.648, 18.8], [4.449, 9.903, 22.754], [1.128, 8.852, 18.454], [9.707, 7.506, 20.729], [2.702, 3.511, 22.33], [6.201, 3.514, 22.325], [7.95, 2.218, 22.701], [2.686, 2.44, 18.59], [9.7, 3.512, 22.327], [9.703, 10.232, 20.933], [4.546, 5.208, 15.358], [4.638, -0.029, 17.23], [7.876, 5.122, 17.368], [4.453, 2.216, 22.705], [4.421, 3.558, 18.821], [6.198, 7.759, 18.596], [0.952, 0.846, 21.227], [9.707, 2.474, 18.602], [0.967, 6.355, 19.087], [0.952, 7.457, 22.687], [9.713, 7.727, 18.593], [0.952, 4.655, 22.745], [1.033, 5.094, 17.294], [4.477, 6.381, 19.056], [9.568, 9.095, 17.016], [6.202, 4.979, 20.924], [7.955, 7.463, 22.683], [6.197, 2.258, 20.744], [2.704, 4.976, 20.931], [2.706, 7.591, 18.684], [7.953, 6.096, 21.21], [4.27, 8.846, 18.37], [4.453, 4.66, 22.745], [7.898, 6.396, 19.059], [2.702, 8.754, 22.319], [0.878, 1.091, 19.046], [7.974, 10.305, 17.534], [0.948, 2.212, 22.702], [6.355, 9.15, 16.996], [0.509, 5.175, 15.251], [2.981, 8.152, 13.932], [6.204, 7.509, 20.731], [9.717, 3.221, 13.995], [2.672, 3.815, 17.046], [2.707, 0.897, 17.229], [7.952, 1.108, 19.098], [9.637, 1.096, 17.077], [4.456, 7.462, 22.683], [6.263, 6.451, 17.097], [6.192, 2.538, 18.626], [2.702, 10.23, 20.936], [9.692, 6.285, 17.26], [4.547, 1.069, 19.049], [4.452, 6.095, 21.21], [0.81, 10.403, 17.211], [3.799, 6.854, 11.788], [0.313, 7.557, 13.965], [0.876, 3.628, 18.755], [6.202, 3.895, 17.08], [8.217, 5.075, 15.248], [5.701, 7.277, 14.699], [1.474, 9.713, 15.436], [5.707, 3.108, 14.427]]}, "run_times": ["melt and quench of 2 cells with the learned potential PET-MAD, 64 runs (152 atoms): 2,449 to 5,325 s each on 4 vCPUs (AMD EPYC, Intel Xeon).", "r²SCAN relaxation, 127 runs (152 atoms): 85 to 1,193 s each on 16 vCPUs (AMD EPYC, Intel Xeon).", "HSE06 single point, 4 runs (152 atoms): 328 to 542 s each on 16 vCPUs (AMD EPYC)."]}